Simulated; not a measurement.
{"formula": "Ba2TiO3F", "space_group": "P4/nmm", "property": "Bader charges", "method": {"name": "r²SCAN+U (U = 1.4 eV on Ti), with Bader's analysis of the density", "program": "our DFT code", "known_error": "In our tests on over 100 crystals, our DFT code's and VASP's mean charges of an element differed by 0.01 e in the median, and by about 0.3 e at most, in perchlorates, where our DFT code's match a calculation with all the electrons."}, "notes": ["Sites are numbered by element in the order of the structure's list, and are given only where an element's atoms differ by 0.05 e or more.", "A Bader charge is not an oxidation state: in a salt it's usually smaller, and in an alloy it also counts how the atoms share the space.", "Our own script averages the atoms' charges, and gives any maximum of the density on a bond between two like atoms of a non-metal or metalloid to those atoms.", "The remaining notes are on the crystal's structure and ground state.", "r²SCAN+U can choose the wrong magnetic order, or give one to a crystal that really has none.", "A U can give moments to a compound with one d electron that really has none, as it does the metal SrVO₃, and VO₂, whose ions really pair."], "caution": "The crystal's structure or ground state is in some doubt; see the notes after the results.", "values": {"mean_charges_e": {"Ba": 1.55, "Ti": 2.0, "O": -1.41, "F": -0.88}, "charges_of_unlike_sites_e": {"Ba1": 1.52, "Ba2": 1.58}, "mean_basin_volumes_Å3": {"Ba": 23.6, "Ti": 8.4, "O": 13.9, "F": 15.9}}, "structure": {"origin_choice": 2, "cell": {"a": 4.056, "c": 13.766}, "sites": [["Ba", "2c", 0.25, 0.25, 0.1017], ["Ba", "2c", 0.25, 0.25, 0.3787], ["Ti", "2c", 0.25, 0.25, 0.7638], ["O", "2c", 0.25, 0.25, 0.9083], ["O", "4f", 0.75, 0.25, 0.2544], ["F", "2c", 0.25, 0.25, 0.5798]], "relaxed_in": "r²SCAN+U (U = 1.4 eV on Ti)", "starting_structure": "a calculated one from the Open Quantum Materials Database"}, "ground_state": {"method": "r²SCAN+U", "program": "our DFT code", "energy_above_hull_meV_per_atom": 38, "magnetic_order": "antiferromagnetic", "kind_of_order_is_decided_in_this_method": false}, "notes_on_the_results": {"notes": ["The remaining notes are on the crystal's structure and ground state.", "The lowest calculated mixture of competing phases rests on the fitted energy of Ti, with which that metal's compounds are usually off by 0.1 eV for each of its atoms, and seldom by over 0.3. Alloys and other metal-rich compounds of Ti are left out in r²SCAN+U, and one of them might lower the mixture.", "The magnetic order is undecided, since the lowest states are too close to rank with confidence.", "The gap depends on the order: in r²SCAN+U and on the same k-points, another state, with a net moment of 1.0 μB per formula unit, has a gap that is 0.63 eV narrower."]}, "run_times": {"this_property": ["Our DFT code, r²SCAN+U single point with Bader charges (28 atoms, 100 k-points, spin-polarised): 1.9 min on 16 vCPUs (AMD EPYC)."]}}